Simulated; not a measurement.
{"film": "amorphous Ga–Zn oxide (Ga:Zn = 1:5)", "defect": "one added H", "method": "Plane-wave PAW DFT in VASP 6.6.1, with the potentials In_d, Ga_d_GW, Zn, O and H, at 450 eV, in a periodic amorphous cell of about 72 metal atoms, made self-consistent at the one k-point (¼, ¼, ¼). Each run begins with a rough one in PBEsol, which in a charged cell gives a BRMIX warning, as it starts from neutral atoms. Every run is a single point at a structure that r²SCAN relaxed in our DFT code, in a cell that a learned potential had quenched. A defect's structure is a minimum from a search about one site. It needn't be the lowest there, nor its charge the stable one. The cell has one defect for about 100 O, and a uniform background cancels any charge. Its O are matched to the perfect film's by the least movement, which also names any vacant site, and a distance from the defect is from the nearest of that site and its H. r²SCAN and LAK are meta-GGAs, and HSE06 is a screened hybrid. A shift is a core electron's binding energy, as XPS sees it, less its element's mean in the perfect cell. An initial-state shift has no hole, and is that of the depth of r²SCAN's 1s level, for the metals too. A shift with the hole comes from the cost in total energy of taking an electron from one atom's O 1s, In 3d, Ga 2p or Zn 2p shell and out of the cell, while the valence electrons relax, without spin, and the atoms and the other core electrons are held. That cost less the 1s level's depth is set against its mean over eight O, or two atoms of that metal, drawn at random from the perfect cell, and the difference is added to the initial-state shift. A defect's cell is aligned with the perfect one on the levels of the half of the atoms that lie furthest from the defect. The atoms described are any hydroxyl's O, the nearest metal to any H on metal and, where electrons are trapped, the nearby metal or pair of metals whose spheres gain most s electrons in r²SCAN. Beside an H, those must also match the metals that hold the electrons in our DFT code. If that leaves no O or no metal, the most changed one is added, which is that within 4 Å whose 1s level the defect moves most, up or down. In, Ga and Zn count as bonded to O within 2.65, 2.35 and 2.5 Å, and to H within 2.45, 2.2 and 2.25, and H to O within 1.3.", "film's_making": "The film is modelled by 7 cubic, periodic and stoichiometric cells of 150 atoms, with no surface and no hydrogen of their own. A learned potential cooled each from a melt, at 30 K/ps from 1,900 to 700 K, at no pressure. Most compositions were cooled more slowly, but those like this one then tend to crystallise. 1 more of this film's cells was dropped for beginning to crystallise. r²SCAN relaxed the cells to zero pressure, though a cube keeps a shear stress of about 1 GPa, and aged them: it put a vacancy (neutral, and +2) or a proton at each O, or a hydride beside each metal atom, relaxed, undid that and relaxed again, and kept any form that was over 0.04 eV lower with no O–O or metal–metal bond. A wider search can still find lower ones. A sputtered or ALD film isn't made so, and its structure may differ.", "known_errors": "An initial-state shift can have the wrong sign beside a defect: in our first 450 or so defects, r²SCAN's hole added 0.4 to 1.0 eV at a hydroxyl, and took 0.3 to 1.0 eV from a metal with trapped electrons, 0.2 ± 0.1 from a hydride's metal and 0.1 ± 0.2 from an O beside a vacancy. Beside a charged defect that was alone, with no free carriers, the shifts would be roughly 0.2 eV higher for each positive charge and lower for each negative one, which can be 100% of them, and that isn't added. The few drawn atoms leave the zero of the shifts with a hole unsure by about 0.04 eV, or 8% of a shift of 0.5 eV. In five defects' cells, a cutoff of 600 eV or four k-points moved r²SCAN's shifts by at most 0.01 eV, or 2% of their mean size. Between gases, such shifts were within about 5% of those of PySCF with all electrons, though each metal had only two or three gases. No larger cell was tried, and no second code has repeated a film.", "lab_check": "Against hydroxyls' measured O 1s shifts in eight crystalline hydroxides and oxyhydroxides, r²SCAN's were 14% (0.16 eV) off on average, mostly too small, which passes our bar of 25%. LAK's and HSE06's were 12% off. In amorphous InGaZnO₄, ZnGa₂O₄ and ZnAl₂O₄, seven separations of O 1s from a metal's line, less the same in that metal's own oxide, were 92% (0.23 eV) off in r²SCAN, which misses that bar, though the sources themselves scatter by 0.1 to 0.3 eV. The shifts of metal–metal bonds in GaSe and InSe had the right sign and were 33% too small, but are too few for a test. No shift at a vacancy or a hydride was checked.", "series": "XPS shifts: added H atoms in amorphous Ga–Zn oxide (Ga:Zn = 1:5)", "cell": {"name": "cell 6, site 113", "atoms_with_no_defect": "Ga12 Zn60 O78", "side_Å": 12.24, "film's_density_g/cm³": 5.27}, "charge": "+1", "hydrogen_is": "a hydroxyl", "atoms_within_4_Å_of_the_defect_or_described_below,_by_their_numbers_in_this_cell,_xyz_in_Å": "H 150: 0.00 0.00 0.00; O 116: -0.87 -0.22 -0.42; O 140: 1.48 0.83 0.45; Zn 32: -0.43 1.04 -2.15; Ga 0: -1.08 -1.89 -1.29; Zn 33: 2.16 -0.79 1.20; Zn 13: -1.98 0.40 1.63; Zn 63: 1.92 1.65 -1.29; O 129: 1.44 0.56 -2.80; Ga 3: 1.66 2.18 1.70; O 124: 1.16 -2.27 1.99; O 136: -1.79 2.25 1.52; O 138: -0.37 -1.57 -2.92; O 114: -1.23 -0.65 3.03; O 90: 0.32 2.90 -1.86; O 108: 3.12 -2.02 0.01; O 113: -0.50 -3.62 -0.85; O 149: 0.85 1.78 3.29; O 95: -2.04 1.03 -3.17; Zn 52: 0.31 -3.83 0.92; O 79: -2.87 -2.37 -1.35; Zn 50: -0.14 3.96 -0.32; Ga 1: -0.21 -2.16 3.33; O 147: -3.82 -0.31 1.14", "about_this_form": ["The film doesn't go back once this defect is undone, so its changes include a lasting rearrangement."], "atoms": [{"line": "O 1s of atom 116", "is": "a hydroxyl's O", "neighbours_(and_how_many_O_each_metal_has)": "Ga at 1.90 Å (4 O), Zn at 2.19 Å (4 O), Zn at 2.41 Å (4 O); H at 0.991 Å", "from_the_defect_Å": 0.99, "in_the_perfect_film": "Ga at 1.86 Å (4 O), Zn at 2.02 Å (4 O), Zn at 2.11 Å (4 O), Zn at 2.14 Å (4 O)", "moved_from_there_Å": 0.27, "initial-state_shift_in_r²SCAN_eV": 1.17, "of_which_the_change_from_the_perfect_film_eV": 0.57, "shift_with_the_hole_eV": {"r²SCAN": 1.79, "LAK": 1.93, "HSE06": 1.86}}, {"line": "Zn 2p of atom 63", "is": "the most changed metal within 4 Å", "neighbours": "O at 1.86, 1.93, 1.97 and 2.11 Å; nearest metal Zn at 2.58 Å", "from_the_defect_Å": 2.84, "in_the_perfect_film": "O at 1.88, 1.92, 1.94 and 2.05 Å; nearest metal Zn at 2.64 Å", "moved_from_there_Å": 0.21, "initial-state_shift_in_r²SCAN_eV": 0.0, "of_which_the_change_from_the_perfect_film_eV": 0.3, "shift_with_the_hole_eV": {"r²SCAN": -0.06, "LAK": -0.07, "HSE06": -0.08}}], "other_atoms_within_4_Å": {"columns": "the atom (and its neighbours), its distance from the defect in Å, its initial-state shift in r²SCAN, and the change in that from the perfect film, in eV", "rows": ["O 140 (GaZn2) 1.76 0.39 0.75", "Zn 32 (4 O) 2.43 0.40 0.20", "Ga 0 (4 O) 2.54 0.28 0.19", "Zn 33 (4 O) 2.59 0.18 0.30", "Zn 13 (4 O) 2.60 -0.27 -0.04", "O 129 (Zn4) 3.19 -0.01 0.07", "Ga 3 (4 O) 3.23 -0.31 0.25", "O 124 (GaZn3) 3.23 -0.21 -0.08", "O 136 (Zn3, was Zn4) 3.25 -0.86 -0.60", "O 138 (GaZn2) 3.34 -0.22 0.01", "O 114 (GaZn2) 3.34 -0.49 -0.07", "O 90 (GaZn3) 3.46 0.09 0.05", "O 108 (Zn4) 3.72 0.00 -0.11", "O 113 (GaZn3) 3.75 0.30 0.16", "O 149 (GaZn3) 3.84 -0.24 -0.12", "O 95 (Zn4) 3.91 0.16 0.10", "Zn 52 (4 O) 3.95 -0.08 -0.06", "O 79 (GaZn2, was Ga2Zn2) 3.96 0.07 -0.21", "Zn 50 (4 O) 3.97 -0.34 -0.13", "Ga 1 (5 O) 3.97 -0.16 -0.11", "O 147 (Zn4) 4.00 0.34 0.06"]}, "initial-state_shifts_in_r²SCAN_of_the_cell's_77_O_other_than_a_hydroxyl's": {"mean_change_from_the_perfect_film_of_the_13_within_4_Å_eV": 0.0, "greatest_eV": {"here": 0.9, "at_the_same_sites_in_the_perfect_film": 0.97}, "number_over_+0.8_eV": {"here": 1, "at_the_same_sites_in_the_perfect_film": 1}}, "rough_addition_to_the_shifts_beside_the_defect_if_it_were_alone,_with_no_background_or_free_carriers,_as_a_point_charge_in_the_film's_calculated_static_permittivity_eV": 0.25, "mean_seconds_for_one_hole_on_16_vCPUs,_with_the_last_two_starting_from_r²SCAN's_orbitals": {"the start in PBEsol": 156, "r²SCAN": 174, "LAK": 374, "HSE06": 2256}, "run_times": ["r²SCAN ground state, with core levels and field gradients, in VASP, 2 runs (150 to 151 atoms): 390 to 452 s each on 16 vCPUs (AMD EPYC).", "single points with a core hole in r²SCAN, then LAK, then HSE06, in VASP, 2 runs (151 atoms): 1,944 to 3,980 s each on 16 vCPUs (AMD EPYC, Intel Xeon).", "LAK ground state, with core levels and field gradients, in VASP (151 atoms): 550 s on 16 vCPUs (AMD EPYC).", "HSE06 ground state, with core levels and field gradients, in VASP (151 atoms): 3,119 s on 16 vCPUs (Intel Xeon)."]}